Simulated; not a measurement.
{"formula": "K2SbF5", "space_group": "Cmcm", "property": "effective masses", "method": {"name": "r²SCAN without spin–orbit coupling or phonons, as the bare bands' conductivity masses, averaged over each edge's carriers at 300 K", "program": "The DFT code and BoltzTraP2 26.3.1", "known_error": "We have no test on bands as narrow as its holes', whose masses depend strongly on the functional, and whose real carriers often hop as small polarons, while in our tests the electrons' masses of 12 semiconductors were 8% off HSE06's."}, "notes": ["A carrier's mass is the harmonic mean over directions.", "The distance to the next band is the least at one k-point, among the states within 0.1 eV of the edge.", "Spin–orbit coupling on its heavy atoms can change the masses markedly.", "Coordinates of k are in the reciprocal axes of the conventional cell.", "The remaining notes are on the crystal's structure and ground state.", "The gap of a halide in r²SCAN is typically 25 to 35% too narrow, by our tests."], "values": {"electron_mass_mₑ": 1.3, "electron_masses_by_direction_mₑ": {"along c": 0.9, "along a": 1.4, "along b": 1.8}, "electron_density_of_states_mass_mₑ": 1.9, "effective_density_of_conduction_states_at_300_K_per_cm3": 6.7e+19, "conduction_bottom_at": "near k = (0, 1, 0.2)", "distance_to_the_next_conduction_band_eV": 0.22, "hole_mass_mₑ": 9.5, "hole_masses_by_direction_mₑ": {"along c": 5.4, "along b": 11, "along a": 23}, "hole_density_of_states_mass_mₑ": 12, "effective_density_of_valence_states_at_300_K_per_cm3": 9.8e+20, "valence_top_at": "near k = (0.27, 0, 0)", "distance_to_the_next_valence_band_eV": 0.08}, "structure": {"cell": {"a": 6.225, "b": 13.275, "c": 6.55}, "sites": [["K", "4c", 0, 0.0612, 0.25], ["K", "4c", 0, 0.7441, 0.25], ["Sb", "4c", 0, 0.411, 0.25], ["F", "4c", 0, 0.2635, 0.25], ["F", "16h", 0.238, 0.381, 0.0337]], "relaxed_in": "r²SCAN", "starting_structure": "a measured one from the Crystallography Open Database"}, "ground_state": {"method": "r²SCAN", "program": "dft", "energy_above_hull_meV_per_atom": 0, "magnetic_order": "none"}, "run_times": {"this_property": ["r²SCAN single point with band energies, 3 runs (16 atoms, 36 k-points): from 9 s (bands at 2 k-points) to 19 s (bands at 42 k-points) on 4 vCPUs (AMD EPYC), summing to 44 s.", "r²SCAN single point with band energies, 4 runs (16 atoms, 36 k-points): from 13 s (bands at 260 k-points) to 19 s (bands at 320 k-points) on 16 vCPUs (AMD EPYC), summing to 59 s.", "BoltzTraP2, band interpolation and Boltzmann transport (16 atoms, 4 bands, 550 irreducible k-points): 16 s on 4 vCPUs (AMD EPYC).", "Together these used 20 vCPU-minutes."]}}